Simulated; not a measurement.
{"formula": "Y2FeAl3", "space_group": "R-3m", "property": "relaxed structure and formation energy", "method": {"name": "r²SCAN", "program": "dft", "known_error": "On magnetic metals in our tests, it missed measured formation enthalpies by 0.08 eV per atom and volumes by 2% on average. Its competing phases and elements may have used any of our builds. Put on one zero, their energies agreed within 0.13 meV per atom in nine of ten, but about one magnetic run in fifty ended in another state."}, "notes": ["A learned potential took the relaxation's first steps, and DFT finished it. No distortion of lower symmetry was looked for, except any that an order of spins or orbitals brings, so the crystal may be unstable against one.", "The hull is built from a list of measured and predicted phases of these elements, in the same method. Most of those were relaxed by a learned potential and then loosely by DFT, which in a few left the potential's cell as it was.", "In our tests the cohesive energies of 22 transition metals missed by 0.4 eV per atom on average, and a compound carries its elements' errors in proportion.", "The states at the Fermi level are averaged over about 0.1 eV.", "The formation energy is relative to hcp Y (ferromagnetic in r²SCAN, unlike the real metal; the moments lower that metal by about 40 meV per Y atom), ferromagnetic bcc Fe and fcc Al.", "The relaxed crystal is itself among the listed phases, one from the Materials Project.", "r²SCAN puts the magnetic metals Cr, Fe and Co too low in energy beside many of their compounds, so one that has been made can seem unstable, most of all where that element is among its competing phases. In our tests, the formation energies of CoSb, Co₂P, Zr₂Co, HfCo₂, FeGe, FeSi and Cr₃Si lay about 0.1 to 0.2 eV per atom above measured ones, but those of Pt's alloys with Cr or Fe (CrPt₃, FePt, FePt₃ and Fe₃Pt) lay about as far below.", "r²SCAN can give a metal moments that are too large, or that the real one lacks, and can choose the wrong order."], "caution": "Some of these results are doubtful; see the notes after them.", "structure": {"cell": {"a": 5.537, "c": 13.184}, "sites": [["Y", "6c", 0, 0, 0.3745], ["Fe", "3a", 0, 0, 0], ["Al", "9d", 0.5, 0, 0.5]], "relaxed_in": "r²SCAN", "before_relaxation": {"source": "a calculated one from the Materials Project", "space_group": "R-3m", "cell": {"a": 5.539, "c": 13.145}, "sites": [["Y", "6c", 0, 0, 0.3743], ["Fe", "3a", 0, 0, 0], ["Al", "9d", 0.5, 0, 0.5]]}}, "values": {"formation_energy_eV_per_atom": -0.428, "energy_above_hull_meV_per_atom": 23, "cohesive_energy_eV_per_atom": 4.38, "band_gap_eV": 0.0, "states_at_fermi_level_per_eV_per_atom": 0.67, "unenhanced_sommerfeld_coefficient_mJ_per_K2_per_mol_of_atoms": 1.58, "density_g_per_cm3": 4.48, "volume_Å3_per_atom": 19.45, "magnetic_order": "ferromagnetic", "kind_of_order_is_decided_in_this_method": false, "net_moment_μB_per_formula_unit": 2.52, "dimensions_of_bonding": 3, "is_polar": false, "nearest_neighbours_Å": {"Fe–Al": 2.72, "Y–Al": 3.17}, "neighbours": {"Y": "9 Al (3 at 3.17 and 6 at 3.23 Å), 3 Fe at 3.24 Å and 4 Y (1 at 3.31 and 3 at 3.38 Å)", "Fe": "6 Al at 2.72 Å and 6 Y at 3.24 Å [icosahedron]", "Al": "2 Fe at 2.72 Å, 4 Al at 2.77 Å and 6 Y (2 at 3.17 and 4 at 3.23 Å) [icosahedron]"}, "lowest_mixture_of_other_formulas": [{"formula": "YAl2", "space_group": "Fd-3m", "share_of_atoms": 0.4, "formation_energy_eV_per_atom": -0.581, "structure_is_from": "the Materials Project"}, {"formula": "YAl", "space_group": "Pbcm", "share_of_atoms": 0.4, "formation_energy_eV_per_atom": -0.479, "structure_is_by_analogy": true}, {"formula": "Fe5Al", "space_group": "C2/m", "share_of_atoms": 0.2, "formation_energy_eV_per_atom": -0.138, "structure_is_by_analogy": true}], "energy_above_that_mixture_meV_per_atom": 23}, "notes_on_the_results": {"notes": ["Another structure of this formula, one from Alexandria in space group P6_3/mmc, lies 11 meV per atom below the crystal. That structure has a formation energy of −0.439 eV per atom and 19.4 Å³ per atom, and is listed with 12 atoms in its primitive cell. On its own mesh of k-points, that structure's gap is zero in r²SCAN.", "The magnetic order is undecided, since the lowest states are too close to rank with confidence.", "In its magnetic order, a distortion strains the crystal by up to 0.2%, which is averaged out in the structure that is given.", "The search for the ground state has two passes, and its times and messages cover both. That descent is used where it ends clearly lower. The competing phases had no such descent, so a magnetic one may have a lower state too, which would raise the crystal against it.", "The filling of the orbitals can lower the symmetry, and so split sites and k-points that would be equivalent. The space group, polarity and names of k-points here are those of the structure with any slight distortion averaged out. To within 0.01 Å, the relaxed atoms themselves have the space group C2/m."]}, "run_times": {"relaxation_and_ground_state": ["The learned potential PET-OMat, first guess at the structure, which DFT may not use (6 atoms): 8 s on 4 vCPUs (Intel Xeon).", "r²SCAN single point, 7 runs (6 atoms, spin-polarised): from 9 s (7×7×7 k-mesh, light settings) to 52 s (784 k-points) on 4 vCPUs (Intel Xeon), summing to 3.1 min.", "r²SCAN relaxation, 2 runs (6 atoms, 7×7×7 k-mesh, spin-polarised, 5 steps): 70 to 82 s each on 4 vCPUs (Intel Xeon).", "r²SCAN single point, 14 runs: from 8 s (6 atoms, 7×7×7 k-mesh, light settings) to 3.3 min (24 atoms, 84 k-points, spin-polarised, light settings) on 4 vCPUs (Intel Xeon), summing to 10 min.", "r²SCAN relaxation, 5 runs (spin-polarised): from 34 s (12 atoms, 192 k-points, 4 steps) to 1.8 min (6 atoms, 1,024 k-points, 4 steps) on 4 vCPUs (Intel Xeon), summing to 6.1 min.", "r²SCAN relaxation, 7 runs (spin-polarised): from 14 s (12 atoms, 392 k-points, 4 steps) to 3.1 min (24 atoms, 216 k-points, 3 steps) on 16 vCPUs, summing to 13 min.", "r²SCAN search for the lowest filling of the orbitals (6 atoms, 108 k-points, spin-polarised): 34 s on 4 vCPUs (Intel Xeon).", "r²SCAN single point with band energies (6 atoms, 1,024 k-points, bands at 476 k-points, spin-polarised): 4.4 min on 4 vCPUs (Intel Xeon).", "Together these used 5.4 vCPU-hours."]}}